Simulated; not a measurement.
{"formula": "BiPO4", "space_group": "P2_1/m", "property": "point defect", "of": {"defect": "Fe on Bi's site"}, "method": {"name": "r²SCAN supercell at one k-point, searched from several starting structures in PBEsol, corrected for its size, and set against HSE06's band edges", "program": "VASP 6.6.1, with our DFT code for the band edges and the permittivity, and pydefect 0.10.1 for the correction", "known_error": "Twenty-nine levels of Ti to Cu, nearly all in tetrahedral semiconductors, were 0.2 eV from measured ones on average, but both in gaps of over 3.5 eV were 0.8 too high; formation energies were 0.5 eV off for Schottky and Frenkel pairs, nearly all in halides, and a like calculation of neutral oxygen vacancies was 0.8 eV off."}, "notes": ["Charges from +3 to −3 were calculated, in a supercell of 48 atoms whose images lie 9.5 Å apart. There, at one mean-value k-point, away from Γ, VASP relaxed 37 defect structures with PBEsol, and then, with r²SCAN, the best at each charge that the defect held. A relaxation stops, often at its first step in the second functional, once it is predicted to gain under 4 meV more in the first or 8 meV in the second, and that gain is counted. One that runs out of steps may have up to 50 meV left. The size correction (after Kumagai and Oba) uses a static permittivity of 9 to 33 by axis.", "The remaining notes are on the crystal's structure and ground state.", "With spin–orbit coupling a gap in r²SCAN is usually too narrow, so it needn't be nearer the real one than the gap without."], "caution": "Some of these results are doubtful; see the notes after them.", "values": {"host_band_gap_eV": 5.29, "stable_charges": [0, -1, -2], "transition_levels": [{"charges": "0/-1", "above_valence_band_eV": 2.73, "below_conduction_band_eV": 2.56}, {"charges": "-1/-2", "above_valence_band_eV": 4.86, "below_conduction_band_eV": 0.42}], "formation_energy_with_fermi_level_at_valence_band_top_eV": {"+2": 2.55, "0": 1.55, "-1": 4.29, "-2": 9.15, "-3": 14.64}, "formation_energy_with_fermi_level_in_mid_gap_eV": 1.55, "growth_for_these_energies": {"favours_the_defect": "most", "chemical_potentials_from_elements_at_0_K_eV": {"Fe": -1.49, "Bi": -1.4}, "in_equilibrium_with": ["solid FePO₄ from the Materials Project"]}, "unpaired_electrons": {"0": 5, "-1": 4, "-2": null}, "capture_of_a_carrier": {"charge_before": -1, "captures": "hole", "zero_phonon_line_eV": 2.73, "relaxation_energy_eV": 1.11, "mean_phonon_energy_meV": 70, "huang_rhys_factor": null, "classical_barrier_to_nonradiative_capture_eV": 0.59, "emission_peak_if_radiative_eV": 1.62, "emission_width_at_300_K_eV": 0.7}}, "structure": {"cell": {"a": 4.729, "b": 7.105, "c": 4.883, "beta": 96.7}, "sites": [["Bi", "2e", 0.1627, 0.25, 0.1398], ["P", "2e", 0.6933, 0.25, 0.6259], ["O", "2e", 0.3675, 0.25, 0.605], ["O", "2e", 0.7639, 0.25, 0.324], ["O", "4f", 0.1741, 0.5801, 0.2094]], "relaxed_in": "r²SCAN", "starting_structure": "a calculated one from the Materials Project"}, "ground_state": {"method": "r²SCAN", "program": "our DFT code", "energy_above_hull_meV_per_atom": 0, "magnetic_order": "none"}, "notes_on_the_results": {"notes": ["Aligned by the mean electrostatic potential, HSE06's valence-band top lies 0.56 eV below r²SCAN's, and its conduction-band bottom 0.22 eV above r²SCAN's, whose gap is 4.51 eV with the supercell's settings. These values leave out spin–orbit coupling, which narrows the ground state's gap by 0.65 eV. Unless it is said below, a deep level stays put while those edges move, so its depth changes by that edge's shift.", "At a charge of −1, with four unpaired electrons and 95% of the atoms' spin on one Fe, it has 5 O at 2.00 to 2.50 Å, where Bi had 6 O at 2.18 to 2.50 Å (of which 1 O is now 2.88 Å away), and lies 0.5 Å off the site. At a charge of −2, with five unpaired electrons and 79% of the atoms' spin on one Fe, it has 4 O at 1.99 to 2.25 Å, where Bi had 6 O at 2.18 to 2.50 Å (of which 2 O are now 2.65 to 2.98 Å away), and lies 0.6 Å off the site. At a charge of 0, with five unpaired electrons and 86% of the atoms' spin on one Fe, it has 4 O at 1.87 to 2.09 Å, where Bi had 6 O at 2.18 to 2.50 Å (of which 2 O are now 2.82 to 2.94 Å away), and lies 0.6 Å off the site.", "At a charge of −1 the defect can capture a hole from the valence-band top, which frees 2.73 eV. The atoms then move, by 4.3 amu^½ Å in mass-weighted distance, and give 1.11 eV to phonons, so the emission peaks at 1.62 eV. Of that relaxation, 0.51 eV is the correction for the cell's size, mostly for the ions' polarisation beyond it. The motion and its forces are only those within the cell. By the forces that set off that motion, the phonons' mean energy is 70 meV, and so the Huang–Rhys factor is 16. That makes the band 0.66 eV wide at half its height in the cold, and 0.70 eV at 300 K. The two states' parabolas cross 0.59 eV up, which is the classical barrier to capture without light. Any error in HSE06's gap passes into these energies. Stiff modes rule the phonons' mean energy, and far softer ones the atoms' motion, so that Huang–Rhys factor can't be trusted. This isn't the light of a transition within Fe's own d or f shells, which wasn't calculated. The hole is taken from its band's edge, though by this method it first traps itself in this crystal, by 0.55 eV, which would lower the zero-phonon line by as much. In our tests in GaN, this method's emission peaks were 0.15 to 0.9 eV too low.", "At a charge of +3, +1, −1 and −3 at least one starting structure didn't settle, or rearranged the whole cell, and is left out. Where Fe has a partly filled d or f shell, its levels are less sure, since r²SCAN misplaces such a shell. The spin isn't settled, since with three unpaired electrons the charge of −2 lies only about 0.01 eV higher than with five.", "These numbers aren't settled, and are only for information. With the Fermi level at the valence-band top, the formation energy came out at 2.26 eV at a charge of +1.", "With the Fermi level at the valence-band top, the formation energy is 4.13 eV at a charge of +3. By these runs that charge is never stable, and in a larger cell the defect may not keep it.", "O₂ is taken as no richer than at 1000 K and 1 bar, and all else is at 0 K. With the Fermi level less than 1.00 eV below the conduction-band bottom its energy is below zero, so it would form until it had pushed the Fermi level back.", "At a charge of +2, where it isn't stable, the last carriers may be the band's own, which only so small a cell holds near the defect. The size correction reaches 2.1 eV, so the energy at a charge of −3 is less sure. By this method, the last electron at a charge of −2 is bound hardly more deeply, if at all, than one that traps itself in the perfect crystal, which gains 0.85 eV with its self-interaction avoided. So it may belong or pass to the host, and that charge may not be stable. Only the nearest neighbours are listed, so longer bonds may be left out. In such a compound of Bi, HSE06's gap may be too wide as well as too narrow, and the levels' depths err with it. The edges' error also passes into the formation energies of charged states, and of those with a shallow or localised carrier.", "The remaining notes are on the crystal's structure and ground state.", "The crystal's relaxation moved far from the starting structure.", "Without spin–orbit coupling, a wide gap in r²SCAN of an oxide of Bi is typically within about 10% of the measured edge of absorption."]}, "run_times": {"this_property": ["Our DFT code, r²SCAN single point (12 atoms, 60 k-points): 10 s on 4 vCPUs (Intel Xeon).", "Our DFT code, HSE06 single point with band energies (12 atoms, 45 k-points, bands at 8 k-points): 61 s on 16 vCPUs (AMD EPYC).", "Our DFT code, r²SCAN single point with band energies (12 atoms, 108 k-points, bands at 4 k-points): 9 s on 4 vCPUs (AMD EPYC).", "Our DFT code, r²SCAN DFPT Γ-point phonons, permittivity and Born charges with their ground state (12 atoms, 60 k-points, further k-points of its own for the field's response): 26 s on 16 vCPUs (AMD EPYC).", "pydefect, finite-size charge corrections, 42 runs: 2 to 3 s each on 4 vCPUs (AMD EPYC), summing to 90 s.", "Its runs, timed or not, include those on the perfect crystal, and any on an element, but not those behind its hull of competing phases."]}}